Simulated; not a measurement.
{"formula": "Ag3SbBr8", "space_group": "R-3m", "property": "one free layer's structure and bands, and the energy to peel it off the crystal", "method": {"name": "r²SCAN+rVV10", "program": "dft", "known_error": "Layers with moments or a Hubbard U are all but untested against measurement, and in our tests of r²SCAN+rVV10 on others its exfoliation energies lay within the wide scatter of measurements for three crystals and 35% under the one measurement for a fourth, and of gapless layers only graphene has been compared, whose work function it put 0.3 eV too low."}, "notes": ["The layer's values leave out spin–orbit coupling.", "The free layer keeps the order of spins that it has within the crystal, and no other was tried.", "Without a Hubbard U, r²SCAN can turn an insulating oxide or halide with moments into a metal, so the real layer may have a gap.", "The shortest contact between the crystal's layers is Br–Br.", "The layer was relaxed with about 14 Å of vacuum between its images, keeping its symmetry, and wasn't tested for distortions or unstable vibrations. Its cell is converged to about 0.3% by its stress, with any steps made between relaxations in fixed cells.", "The space group and the ground state are the bulk crystal's, as are the sizes of the errors in the later notes, though their warnings about the method hold for the layer too.", "The remaining notes are on the crystal's structure and ground state.", "Without a U, r²SCAN+rVV10 can turn an insulating oxide or halide with moments into a metal.", "r²SCAN+rVV10 can give a metal moments that are too large, or that the real one lacks, and can choose the wrong order."], "structure": {"free_layer": {"layer_group_in_its_standard_setting": "p-3m1", "cell": {"a": 7.964, "b": 7.964, "gamma": 120.0}, "columns": ["element", "x", "y", "height_Å", "moment_within_its_sphere_μB"], "atoms": [["Ag", 0.0, 0.5, 0.0, 0.15], ["Ag", 0.5, 0.0, 0.0, 0.15], ["Ag", 0.5, 0.5, 0.0, 0.15], ["Sb", 0.0, 0.0, 0.0, 0.13], ["Br", 0.1576, 0.3151, -1.647, 0.13], ["Br", 0.1576, 0.8424, -1.647, 0.13], ["Br", 0.6849, 0.8424, -1.647, 0.13], ["Br", 0.6667, 0.3333, -1.369, 0.18], ["Br", 0.3333, 0.6667, 1.369, 0.18], ["Br", 0.3151, 0.1576, 1.647, 0.13], ["Br", 0.8424, 0.1576, 1.647, 0.13], ["Br", 0.8424, 0.6849, 1.647, 0.13]], "relaxed_in": "r²SCAN+rVV10"}, "bulk_crystal": {"cell": {"a": 7.964, "c": 18.353}, "sites": [["Ag", "9d", 0.5, 0, 0.5], ["Sb", "3b", 0, 0, 0.5], ["Br", "6c", 0, 0, 0.2408], ["Br", "18h", 0.1587, 0.8413, 0.5901]], "relaxed_in": "r²SCAN+rVV10", "starting_structure": "a calculated one from the Alexandria database"}}, "values": {"exfoliation_energy_meV_per_Å2": 14.8, "exfoliation_energy_meV_per_atom": 68, "layer_band_gap_eV": 0.0, "layer_states_at_fermi_level_per_eV_per_atom": 0.58, "layer_gap_of_one_spin_eV": 3.25, "layer_work_function_eV": 6.51, "layer_magnetic_order": "ferromagnetic", "layer_net_moment_μB_per_formula_unit": 2.0, "layer_thickness_between_outermost_nuclei_Å": 3.29, "layer_strain_when_freed_percent": {"least": -0.1, "greatest": 0.1}, "layer_spacing_in_the_crystal_Å": 6.12, "shortest_contact_between_layers_Å": 3.7}, "ground_state": {"method": "r²SCAN+rVV10", "program": "dft", "energy_above_hull_meV_per_atom": 33, "magnetic_order": "ferromagnetic"}, "notes_on_the_results": {"notes": ["The layer is a half-metal, whose Fermi level lies in the gap of one spin.", "The remaining notes are on the crystal's structure and ground state.", "The crystal's relaxation began in space group C2/m with 12 atoms in the primitive cell, and ended within 0.03 Å of the higher symmetry of space group R-3m."]}, "run_times": {"this_property": ["r²SCAN+rVV10 single point, 10 runs (12 atoms, spin-polarised): from 14 s (49 k-points, cell with vacuum) to 1.9 min (539 k-points) on 16 vCPUs, summing to 13 min.", "r²SCAN+rVV10 relaxation in a fixed cell, 2 runs (12 atoms, 49 k-points, spin-polarised, cell with vacuum): 22 s (4 steps) and 24 s (5 steps) on 16 vCPUs (Intel Xeon).", "r²SCAN+rVV10 single point with band energies, 3 runs (12 atoms, 49 k-points, spin-polarised, cell with vacuum): from 32 s (bands at 21 k-points) to 48 s (bands at 51 k-points) on 16 vCPUs (Intel Xeon), summing to 2.0 min.", "Together these used 4.1 vCPU-hours."]}}